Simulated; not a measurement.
{"formula": "NaAl(PO4)F", "space_group": "C2/c", "property": "spin–orbit splittings at the band edges", "method": {"name": "r²SCAN with spin–orbit coupling", "program": "dft", "known_error": "In our tests on 11 semiconductors with no atom heavier than tellurium, r²SCAN's split-off energies were typically 5% under the measured ones (in Carrier and Wei, arXiv:cond-mat/0403409), while its gaps are usually too narrow, and its spin splittings have had only one test against measurement (Sakano et al., arXiv:1205.3005)."}, "notes": ["The bands, and so the gap, were made self-consistent with spin–orbit coupling, with no atom moved.", "The crystal has an inversion, which with time reversal keeps every level twofold, so no band's spins are split.", "The remaining notes are on the crystal's structure and ground state.", "The gap in r²SCAN is typically 20 to 30% too narrow, by our tests."], "values": {"r²SCAN_gap_without_the_coupling_eV": 6.6, "r²SCAN_gap_with_the_coupling_eV": 6.6, "valence_top_at": "Γ", "conduction_bottom_at": "Γ", "valence_spin_splitting_meV": 0, "valence_spin_splitting_coefficient_α_eV_Å": 0, "conduction_spin_splitting_meV": 0, "conduction_spin_splitting_coefficient_α_eV_Å": 0}, "structure": {"cell": {"a": 6.414, "b": 8.228, "c": 6.879, "beta": 115.46}, "sites": [["Na", "4e", 0, 0.332, 0.25], ["Al", "4a", 0, 0, 0], ["P", "4e", 0, 0.6828, 0.25], ["O", "8f", 0.0947, 0.2095, 0.6217], ["O", "8f", 0.1916, 0.43, 0.9027], ["F", "4e", 0, 0.07, 0.25]], "relaxed_in": "r²SCAN", "starting_structure": "a measured one from the Crystallography Open Database"}, "ground_state": {"method": "r²SCAN", "program": "dft", "energy_above_hull_meV_per_atom": 0, "magnetic_order": "none"}, "notes_on_the_results": {"notes": ["Without the coupling, neither edge is a threefold level that lies clear of the other bands, so no split-off energy is given."]}, "run_times": {"this_property": ["r²SCAN+SOC single point with band energies (16 atoms, 63 k-points, with a search for the band edges over many further k-points): 20 s on 16 vCPUs (AMD EPYC)."]}}